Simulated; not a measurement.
{"formula": "CaPd5P2", "space_group": "Immm", "property": "surface energy and work function", "of": {"face": "(0 0 1)", "termination": "half a plane of CaPd, with 2 Pd at 1.45 Å beneath it as cut"}, "method": {"name": "r²SCAN on a slab", "program": "dft", "known_error": "In our r²SCAN tests, work functions were 0.2 eV too low on average and up to 0.7 (37 faces of 16 crystals), and five elements' mean surface energies within 21% of measurement; compounds' are untested."}, "notes": ["The surface stress is rough: in our test on one face of a metal, it went from 0.8 to 1.9 N/m with the mesh and the thickness.", "The cut leaves half of one plane on each side, and a face that ends in a whole plane can have very different values.", "The cut breaks 21.4 Pd–Pd (2.84 to 2.90 Å), 7.1 Ca–P (3.11 Å) and 3.6 Pd–P (2.32 Å) bonds per nm², for the two new faces together.", "The slab is bare and stoichiometric. A learned potential (PET-OMat) chose its cut and starting positions, from which r²SCAN relaxed it. A reconstruction may have been missed, and no other thickness was tried."], "structure": {"cell": {"a": 4.043, "b": 6.951, "c": 9.356}, "sites": [["Ca", "2a", 0, 0, 0], ["Pd", "2d", 0.5, 0, 0.5], ["Pd", "8l", 0, 0.198, 0.3452], ["P", "4j", 0.5, 0, 0.2525]], "relaxed_in": "r²SCAN", "starting_structure": "a calculated one from the Open Quantum Materials Database", "slab": {"atoms": 48, "thickness_A": 14.0, "surface_cell": {"a": 6.95, "b": 8.09, "gamma": 90.0}}}, "values": {"surface_energy_J_per_m2": 1.21, "work_function_eV": 3.23, "tensile_surface_stress_averaged_over_directions_N_per_m": 0.6, "outer_atoms_move_out_from_slab_middle_A": {"Ca": -0.39, "Pd": -0.09}}, "ground_state": {"method": "r²SCAN", "program": "dft", "energy_above_hull_meV_per_atom": 47, "magnetic_order": "none"}, "notes_on_the_results": {"notes": ["Another cut of this face gives 1.18 J/m², as the mean of its two sides."]}, "run_times": {"this_property": ["The learned potential PET-OMat, first guess at the structure, which DFT may not use (8 atoms): 12 s on 4 vCPUs (AMD EPYC).", "The learned potential PET-OMat, screening and relaxations of candidate slabs, 3 runs (at most 112 atoms): from 51 s (1 face) to 4.8 min (12 faces) on 16 vCPUs, summing to 6.7 min.", "r²SCAN relaxation in a fixed cell, 5 runs (cell with vacuum): from 63 s (48 atoms, 30 k-points, 5 steps) to 2.5 min (48 atoms, 30 k-points, 11 steps) on 16 vCPUs, summing to 7.2 min.", "r²SCAN single point, 9 runs: from 12 s (8 atoms, 1,568 k-points) to 78 s (48 atoms, 63 k-points, cell with vacuum) on 16 vCPUs, summing to 6.5 min.", "r²SCAN single point (8 atoms, 1,728 k-points): 78 s on 4 vCPUs (Intel Xeon 6975P-C).", "Together these used 5.5 vCPU-hours.", "These runs were for 5 cuts of its faces together."]}}